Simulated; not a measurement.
{"formula": "Mg2InSbN4", "space_group": "Pmn2_1", "property": "point defect", "of": {"defect": "Pm on In's site"}, "method": {"name": "HSE06 supercell at one k-point, with the atoms held where r²SCAN left them after a search in PBEsol, and corrected for its size, with the 4f electrons of Pm held in the core, as many as Pm³⁺ has", "program": "VASP 6.6.1, with our DFT code for the band gap and the permittivities, and pydefect 0.10.1 for the correction", "known_error": "This sort of defect wasn't checked systematically, but donors' levels deeper than 0.1 eV were 0.3 eV from measured ones on average, and anion vacancies' 0.5 eV; any level at which the 4f shell of Pm gains or loses an electron is missing, and so is any charge that needs one; it binds localised holes less deeply than our study in r²SCAN, by up to 2 eV in the widest gaps."}, "notes": ["Charges from +2 to −2 were calculated, in a supercell of 64 atoms whose images lie 10.6 Å apart. There, at one mean-value k-point, away from Γ, VASP relaxed 15 defect structures with PBEsol, and then, with r²SCAN, the best at each charge that the defect held. A relaxation stops, often at its first step in the second functional, once it is predicted to gain under 4 meV more in the first or 8 meV in the second, and that gain is counted. One that runs out of steps may have up to 50 meV left. The size correction (after Kumagai and Oba) uses a static permittivity of 8.4 to 10.4 by axis.", "VASP then ran HSE06 on three of the defect's structures and on the perfect cell, with the atoms held. Those are the states that were stable in r²SCAN or might become so, and the hybrid hasn't tested any other charge. The valence-band top is the perfect cell's highest level, moved by r²SCAN's step from its k-point to the true top, and the gap of 2.2 eV is HSE06's by our DFT code. These values leave out spin–orbit coupling, which hardly changes the ground state's gap.", "The 4f electrons of Pm are held in the core, so any band edge, level or trapping that they would bring is left out.", "An electron that might trap itself beside it wasn't sought. Only the nearest neighbours are listed, so longer bonds may be left out.", "The remaining notes are on the crystal's structure and ground state.", "The gap in r²SCAN is typically 20 to 30% too narrow, by our tests."], "structure": {"cell": {"a": 6.831, "b": 5.943, "c": 5.486}, "sites": [["Mg", "4b", 0.2492, 0.167, 0], ["In", "2a", 0, 0.3351, 0.4989], ["Sb", "2a", 0, 0.6701, 0.9952], ["N", "2a", 0, 0.349, 0.1022], ["N", "2a", 0, 0.6779, 0.632], ["N", "4b", 0.2355, 0.8337, 0.1177]], "relaxed_in": "r²SCAN", "starting_structure": "a calculated one from the Alexandria database"}, "values": {"host_band_gap_eV": 2.24, "stable_charges": [0], "transition_levels": []}, "ground_state": {"method": "r²SCAN", "program": "our DFT code", "energy_above_hull_meV_per_atom": 7, "magnetic_order": "none"}, "notes_on_the_results": {"notes": ["The defect is neutral at every Fermi level, with no level found in the gap. No positive state was found to be stable in the gap (though the crossing (+1/0) lies only 0.01 eV inside the valence band). No negative state was found to be stable in the gap.", "Counting from the valence-band top, the study from r²SCAN's energies, in the same gap, has (+1/0) at 0.17 eV. That study's energy at a charge of +1 isn't plain r²SCAN's, whose self-interaction tends to spread a carrier. The trapped hole's energy is taken from its orbital, as calculated in the same structure without that carrier.", "At a charge of 0, it has 4 N at 2.32 to 2.35 Å, where In had 4 N at 2.17 Å."]}, "run_times": {"this_property": ["Our DFT code, r²SCAN single point (16 atoms, 48 k-points): 11 s on 4 vCPUs (AMD EPYC).", "Our DFT code, HSE06 single point (16 atoms, 54 k-points): 61 s on 16 vCPUs (AMD EPYC).", "Our DFT code, r²SCAN single point with band energies (16 atoms, 108 k-points, bands at 4 k-points): 18 s on 4 vCPUs (AMD EPYC).", "Our DFT code, r²SCAN DFPT Γ-point phonons, permittivity and Born charges with their ground state (16 atoms, 72 k-points, 336-point k-mesh for the density and further k-points of its own for the field's response): 2.9 min on 16 vCPUs (AMD EPYC).", "pydefect, finite-size charge corrections, 20 runs: 2 to 5 s each on 4 vCPUs, summing to 54 s.", "Its runs, timed or not, include those on the perfect crystal, and the semilocal search for the defect's structures."]}}